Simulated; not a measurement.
{"formula": "HgIn2Te4", "space_group": "I-4", "property": "the gap and the moments in a hybrid functional", "method": {"name": "a hybrid functional, starting from the crystal as relaxed in r²SCAN+rVV10", "program": "dft", "settings": {"hybrid": "r2SCANh"}, "run_in": "r²SCANh", "as_run": ["The DFT code calculated the crystal as relaxed in r²SCAN+rVV10, with no atom moved, in r²SCANh, which has 10% exact exchange at every range, with the rest of exchange and correlation from r²SCAN."], "in_general": "Bands and any moments are made self-consistent in the hybrid from the ground state's magnetic order, with atoms held and without spin–orbit coupling. The less a crystal screens, the more exact exchange it needs. In our tests against 125 nonmagnetic solids' measured gaps, HSE06 was mostly nearer where PBE0 gave under 5 eV, which averaged 0.5 too wide. PBE0 was nearer above. Beyond 6.5 eV both fell short. The DFT code gives the levels and the moments, and our own scripts find the band edges among them.", "caveats": ["Spin–orbit coupling, which is left out, may narrow this gap. In our tests on 257 tellurides, pooled over methods from PBE and r²SCAN to hybrids and G₀W₀, it took 0.2 eV off the gap in the median, and up to 0.6.", "Two orderings of Hg and In have been reported. This is the one in I-4, and the one in I-42m is calculated apart."]}, "notes": ["The DFT code calculated the crystal as relaxed in r²SCAN+rVV10, with no atom moved, in r²SCANh, which has 10% exact exchange at every range, with the rest of exchange and correlation from r²SCAN."], "structure": {"cell": {"a": 6.284, "c": 12.457}, "sites": [["Hg", "2a", 0, 0, 0], ["In", "2b", 0, 0, 0.5], ["In", "2c", 0, 0.5, 0.25], ["Te", "8g", 0.2221, 0.2732, 0.6383]], "relaxed_in": "r²SCAN+rVV10", "starting_structure": "a measured one from the Crystallography Open Database"}, "values": {"band_gap_by_r²SCANh_in_eV": 1.43}, "notes_on_the_results": {"notes": ["Band gap (r²SCANh): 1.43 eV, direct, at Γ. Spin–orbit coupling, which is left out, may narrow this gap. In our tests on 257 tellurides, pooled over methods from PBE and r²SCAN to hybrids and G₀W₀, it took 0.2 eV off the gap in the median, and up to 0.6. r²SCAN+rVV10's own gap is 0.96 eV, and direct."]}, "run_times": {"this_calculation": ["r²SCANh single point (7 atoms, 75 k-points): 22 s on 16 vCPUs (Intel Xeon).", "r²SCANh single point with band energies (7 atoms, 75 k-points, bands at 2 k-points): 32 s on 16 vCPUs (AMD EPYC).", "Together these used 14 vCPU-minutes."]}}